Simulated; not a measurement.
{"formula": "Sr2CaTaO6", "space_group": "C2/m", "property": "relaxed structure and formation energy", "method": {"name": "r²SCAN", "program": "dft", "known_error": "On oxides and halides in our tests, it missed measured formation enthalpies by 0.07 eV per atom and volumes by 1% on average. Its competing phases and elements may have used any of our builds. Put on one zero, their energies agreed within 0.13 meV per atom in nine of ten, but about one magnetic run in fifty ended in another state."}, "notes": ["A learned potential took the relaxation's first steps, and DFT finished it. No distortion of lower symmetry was looked for, except any that an order of spins or orbitals brings, so the crystal may be unstable against one.", "The values with spin–orbit coupling rest on a further run, with no atom moved and the spins started along c. All the others leave it out.", "The hull is built from a list of measured and predicted phases of these elements, in the same method. Most of those were relaxed by a learned potential and then loosely by DFT, which in a few left the potential's cell as it was.", "In our tests the cohesive energies of 22 transition metals missed by 0.4 eV per atom on average, and a compound carries its elements' errors in proportion.", "The states at the Fermi level are averaged over about 0.1 eV.", "A label such as O1 counts that element's sites, in the structure's order.", "Through its 9 O, Sr shares faces with 1 Sr, 1 Ca and 2 Ta, edges with 4 Sr, 3 Ca and 1 Ta, and corners with 6 Sr and 1 Ta. Through its 6 O, Ca shares faces with 2 Sr, edges with 6 Sr, and corners with 6 Ta. Through its 6 O, Ta shares faces with 4 Sr, edges with 2 Sr, and corners with 2 Sr and 6 Ca.", "The formation energy is relative to fcc Sr (ferromagnetic in r²SCAN, unlike the real metal; the moments lower that metal by about 8 meV per Sr atom), fcc Ca, bcc Ta and O₂ molecules.", "Our list of phases has no other structure of this formula, so none was compared.", "r²SCAN can give a metal moments that are too large, or that the real one lacks, and can choose the wrong order."], "caution": "Some of these results are doubtful; see the notes after them.", "structure": {"cell": {"a": 10.104, "b": 5.893, "c": 5.895, "beta": 124.76}, "sites": [["Sr", "4i", 0.2471, 0, 0.7289], ["Ca", "2a", 0, 0, 0], ["Ta", "2d", 0, 0.5, 0.5], ["O", "4i", 0.272, 0, 0.1742], ["O", "8j", 0.0552, 0.2646, 0.326]], "relaxed_in": "r²SCAN", "before_relaxation": {"source": "a calculated one from the Alexandria database", "space_group": "C2/m", "cell": {"a": 10.197, "b": 5.943, "c": 5.944, "beta": 124.55}, "sites": [["Sr", "4i", 0.2467, 0, 0.7275], ["Ca", "2a", 0, 0, 0], ["Ta", "2d", 0, 0.5, 0.5], ["O", "4i", 0.2728, 0, 0.1733], ["O", "8j", 0.0563, 0.2645, 0.3273]]}}, "values": {"formation_energy_eV_per_atom": -3.038, "energy_above_hull_meV_per_atom": 102, "cohesive_energy_eV_per_atom": 6.1, "band_gap_eV": 0.0, "states_at_fermi_level_per_eV_per_atom": 0.61, "unenhanced_sommerfeld_coefficient_mJ_per_K2_per_mol_of_atoms": 1.44, "density_g_per_cm3": 5.67, "volume_Å3_per_atom": 14.42, "magnetic_order": "ferromagnetic", "kind_of_order_is_decided_in_this_method": true, "net_moment_μB_per_formula_unit": 1.0, "formation_energy_with_spin_orbit_eV_per_atom": -3.037, "band_gap_with_spin_orbit_eV": 0.0, "states_at_fermi_level_with_spin_orbit_per_eV_per_atom": 0.62, "dimensions_of_bonding": 3, "is_polar": false, "nearest_neighbours_Å": {"Ta–O": 1.98, "Ca–O": 2.28, "Sr–O": 2.49}, "neighbours": {"Sr": "9 O (5 at 2.49 to 2.60 and 4 at 3.03 to 3.28 Å) [3 more O at 3.39 to 3.42 Å]", "Ca": "6 O (4 at 2.28 and 2 at 2.32 Å) [CaO₆ octahedron, angles 86 to 94°]", "Ta": "6 O (4 at 1.98 and 2 at 1.99 Å) [TaO₆ octahedron]", "O1": "1 Ta at 1.99 Å, 1 Ca at 2.32 Å and 3 Sr (1 at 2.49 and 2 at 3.03 Å)", "O2": "1 Ta at 1.98 Å, 1 Ca at 2.28 Å and 3 Sr (1 at 2.57, 1 at 2.60 and 1 at 3.28 Å)"}, "shortest_distances_of_other_pairs_Å": {"Sr–Ta": 3.5, "Sr–Ca": 3.53}, "lowest_mixture_of_other_formulas": [{"formula": "Sr3CaTa2O9", "space_group": "P2_1/c", "share_of_atoms": 0.75, "formation_energy_eV_per_atom": -3.337, "structure_is_by_analogy": true}, {"formula": "SrO2", "space_group": "C2/c", "share_of_atoms": 0.15, "formation_energy_eV_per_atom": -2.097, "structure_is_from": "OQMD"}, {"formula": "CaO", "space_group": "Fm-3m", "share_of_atoms": 0.1, "formation_energy_eV_per_atom": -3.219, "structure_is_from": "the Materials Project"}], "energy_above_that_mixture_meV_per_atom": 102}, "notes_on_the_results": {"notes": ["The SrO₂ in the mixture lies 9 meV per atom below a measured form, which is in space group I4/mmm (COD 1010114).", "The crystal's carriers and moments are those of holes in its anions' p bands. A functional without exact exchange spreads such holes too far, and so can a hybrid on the same symmetric structure. A real crystal would probably trap them, on single anions or in bonds between two, and not be a magnetic metal."]}, "run_times": {"relaxation_and_ground_state": ["The learned potential PET-MAD, first guess at the structure, which DFT may not use (10 atoms): 8 s on 4 vCPUs (AMD EPYC).", "r²SCAN single point, 6 runs (10 atoms): from 5 s (192 k-points, light settings) to 29 s (192 k-points, spin-polarised, light settings) on 4 vCPUs, summing to 77 s.", "r²SCAN single point, 12 runs (spin-polarised): from 12 s (20 atoms, 96 k-points, light settings) to 39 s (20 atoms, 288 k-points) on 16 vCPUs, summing to 4.2 min.", "r²SCAN relaxation, 2 runs (spin-polarised, 5 steps): 13 s (10 atoms, 300 k-points) and 61 s (20 atoms, 288 k-points) on 16 vCPUs (Intel Xeon).", "r²SCAN single point with band energies, 2 runs (10 atoms, 576 k-points, spin-polarised): 18 s (bands at 22 k-points) and 22 s (bands at 400 k-points) on 16 vCPUs.", "r²SCAN single point with density of states (10 atoms, 5×5×5 k-mesh, 10×10×10 k-mesh for the density of states, spin-polarised): 9 s on 16 vCPUs (Intel Xeon).", "r²SCAN+SOC single point with density of states (10 atoms, 5×5×5 k-mesh, 10×10×10 k-mesh for the density of states): 46 s on 16 vCPUs (Intel Xeon).", "Together these used 2.0 vCPU-hours."]}}